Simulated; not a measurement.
{"material": "V₂B₃ on Cd₂SeTe(001)", "family": "metallic compounds on III–V and II–VI semiconductors", "design": {"semiconductor": "Cd2SeTe", "face": "(001)", "contact": "V2B3"}, "name": "V₂B₃ on Cd₂SeTe(001)", "semiconductor": "Cd2SeTe", "semiconductor_face": "(001)", "contact": "V2B3", "contact_structure": "relaxed from COD 1510956", "contact_space_group": "Cmcm", "spin": "none, so any magnetic order is left out", "terminating_element": null, "segregated_element": null, "method": "Periodic cells of alternating semiconductor and contact, each with two interfaces and its own orientation of the contact, which takes the strain. The learned potential PET-MAD chose each cell's endings and arrangement. Our DFT code then relaxed all but the semiconductor's middle in r²SCAN (PAW, 480 eV). A barrier joins r²SCAN's Fermi level to the bulk's HSE06 band edges through the electrostatic potential in that middle, with spin–orbit coupling in the valence edge. It and the interface energy are means of the cell's two interfaces. The interface energy is against the bulk semiconductor and the strained contact, whose strain energy is the learned potential's, at the chemical potentials given, which are in the middle of any range that is left free, and against the pure element for any added atoms. That with no reservoir has each cell at the potentials that favour it least, of those that the two crystals allow with the difference between the two mixed elements held as given. A relaxation has settled once its forces are under 0.12 eV/Å and the next step promises under 0.03 eV, or once they are under 0.35 eV/Å and two steps have gained under 0.03 eV.", "check_against_measurements": {"summary": "This method failed its comparison with measurements on such contacts. Against 47 published barriers of cleanly laid contacts on III–V crystals, nearly all pure metals and two on an antimony-covered face, it was 0.30 eV off (root mean square), and 0.19 eV too low on average. The difference between two contacts on one crystal was 0.22 eV off, which is worse than the 0.17 eV of predicting none, though the difference between two semiconductors under one metal did beat that. These compounds, the ordered alloys and interface energies are unchecked. So these values are this method's, and aren't known to be a real contact's.", "properties": {}}, "notes": ["with one cell, the barrier is that of the arrangement found, and another search could give a different one", "every interface is clean and at 0 K; the search lets the outer 3 to 4 Å of each crystal mix, which for a reactive metal can take up most or all of the contact, as that may be only 11 Å thick", "the search is short and can miss the lowest arrangement, and the barriers have no image lowering or band bending", "the k-mesh is shifted to leave out the zone's centre, so states at a band's very edge aren't sampled; a negative barrier means that the Fermi level lies in the band, and its size is rough", "VASP supplied the band edges' small steps from the k-mesh to the true extrema, and the spin–orbit shift", "the two mixed elements' chemical potentials differ as the energies of formation of CdSe and CdTe do, or as nearly as the contact allows", "Cd₂SeTe is an ordered crystal, which stands for the alloy with equal parts", "a parent compound's calculated gap is 0.2 to 0.4 eV too narrow, so this crystal's is probably narrower than the real alloy's", "the comparison with measurements above has no II–VI crystal; in a separate one, electron barriers on ZnS, ZnTe and CdTe were nearly 0.4 eV too low"], "caution": "Some of these results are doubtful; see the notes after them.", "electron_barrier_eV": -0.34, "hole_barrier_eV": 1.44, "hse06_band_gap_eV": 1.1, "interface_energy_J_per_m2": 1.83, "interface_energy_with_no_reservoir_J_per_m2": 3.53, "values_are": "means over the cells", "cells_without_a_result": 0, "barrier_standard_error_eV": 0.14, "barrier_standard_error_is": "from the 0.14 eV by which such a contact's cells usually scatter", "chemical_potentials_against_the_elements_eV": {"Cd": -0.55, "Se": -0.95, "Te": -0.55, "V": -1.06, "B": -0.71}, "cells": [{"contact_face": "(010)", "contact_strains_percent": [1.0, -0.7], "area_angstrom2": 81.0, "formula": "B90Cd28Se20Te16V72", "electron_barrier_eV": -0.34, "hole_barrier_eV": 1.44, "interface_energy_J_per_m2": 1.83, "rough_electron_barriers_at_the_semiconductors_upper_and_lower_faces_from_the_field_in_its_middle_eV": [-0.27, -0.41], "k_mesh": [4, 4, 1], "largest_force_eV_per_angstrom": 0.072, "relaxation_settled": true, "thickest_mixed_layer_angstrom": 0.0, "contact_atoms": 162, "contact_atoms_over_3.6_angstrom_from_the_semiconductors": 120, "structure_from_the_learned_potential": {"lattice_angstrom": [[9.0, 0.0, 0.0], [0.0, 9.002, 0.0], [3.002, -3.004, 42.159]], "species": ["V", "V", "V", "V", "V", "V", "V", "V", "V", "B", "B", "B", "B", "B", "B", "B", "B", "B", "B", "B", "B", "B", "B", "B", "B", "B", "B", "V", "V", "V", "V", "V", "V", "V", "V", "V", "Se", "Se", "Te", "Te", "Te", "Te", "Cd", "Cd", "Cd", "Cd", "Se", "Se", "Se", "Se", "Cd", "Cd", "Cd", "Cd", "Te", "Te", "Te", "Te", "Cd", "Cd", "Cd", "Cd", "Se", "Se", "Se", "Se", "Cd", "Cd", "Cd", "Cd", "Te", "Te", "Te", "Te", "Cd", "Cd", "Cd", "Cd", "Se", "Se", "Se", "Se", "Cd", "Cd", "Cd", "Cd", "Te", "Te", "Te", "Te", "Cd", "Cd", "Cd", "Cd", "Se", "Se", "Se", "Se", "Se", "Se", "V", "V", "V", "V", "V", "V", "V", "V", "V", "B", "B", "B", "B", "B", "B", "B", "B", "B", "B", "B", "B", "B", "B", "B", "B", "B", "B", "V", "V", "V", "V", "V", "V", "V", "V", "V", "V", "V", "V", "V", "V", "V", "V", "V", "V", "B", "B", "B", "B", "B", "B", "B", "B", "B", "B", "B", "B", "B", "B", "B", "B", "B", "B", "V", "V", "V", "V", "V", "V", "V", "V", "V", "B", "B", "B", "B", "B", "B", "B", "B", "B", "B", "B", "B", "B", "B", "B", "B", "B", "B", "V", "V", "V", "V", "V", "V", "V", "V", "V", "B", "B", "B", "B", "B", "B", "B", "B", "B", "B", "B", "B", "B", "B", "B", "B", "B", "B", "V", "V", "V", "V", "V", "V", "V", "V", "V"], "cartesian_positions_angstrom": [[2.241, 3.763, -15.683], [2.241, 0.752, -15.683], [2.241, 6.758, -15.668], [8.236, 3.776, -15.672], [8.236, 0.739, -15.672], [5.247, 3.776, -15.672], [5.247, 0.738, -15.671], [5.251, 6.758, -15.606], [8.231, 6.758, -15.608], [3.74, 2.257, -15.032], [0.742, 2.257, -15.032], [6.741, 2.258, -15.026], [0.728, 5.262, -14.951], [3.754, 8.252, -14.95], [0.728, 8.252, -14.951], [3.754, 5.262, -14.949], [6.741, 8.266, -14.884], [6.741, 5.249, -14.885], [8.232, 2.259, -14.12], [5.25, 2.259, -14.122], [2.24, 8.274, -14.093], [2.24, 5.242, -14.092], [2.24, 2.258, -14.047], [5.246, 8.284, -13.938], [8.236, 8.285, -13.939], [8.235, 5.233, -13.938], [5.246, 5.232, -13.938], [3.752, 0.811, -13.358], [0.731, 3.707, -13.358], [0.734, 0.808, -13.359], [3.754, 3.704, -13.357], [6.743, 0.874, -13.269], [6.743, 3.642, -13.268], [0.79, 6.759, -13.24], [3.694, 6.758, -13.237], [6.742, 6.757, -13.168], [2.245, 5.01, -11.833], [2.243, 8.509, -11.835], [8.548, 2.249, -11.306], [4.941, 2.252, -11.304], [5.061, 6.763, -10.918], [8.428, 6.758, -10.919], [4.538, 4.517, -9.281], [8.959, 4.511, -9.28], [4.536, 9.004, -9.274], [8.956, 9.003, -9.276], [6.746, 9.042, -7.782], [6.748, 4.459, -7.786], [2.246, 0.024, -7.9], [2.249, 4.474, -7.903], [6.75, 6.751, -6.324], [6.75, 2.25, -6.324], [2.25, 6.751, -6.324], [2.25, 2.25, -6.324], [0.0, 6.751, -4.631], [0.0, 2.25, -4.631], [4.5, 6.751, -4.631], [4.5, 2.25, -4.631], [0.0, 0.0, -2.94], [0.0, 4.501, -2.94], [4.5, 0.0, -2.94], [4.5, 4.501, -2.94], [6.75, 9.002, -1.47], [6.75, 4.501, -1.47], [2.25, 0.0, -1.47], [2.25, 4.501, -1.47], [6.75, 6.751, 0.0], [6.75, 2.25, 0.0], [2.25, 6.751, 0.0], [2.25, 2.25, 0.0], [0.0, 6.751, 1.693], [0.0, 2.25, 1.693], [4.5, 6.751, 1.693], [4.5, 2.25, 1.693], [0.0, 0.0, 3.384], [0.0, 4.501, 3.384], [4.5, 0.0, 3.384], [4.5, 4.501, 3.384], [6.75, 9.002, 4.854], [6.75, 4.501, 4.854], [2.25, 0.0, 4.854], [2.25, 4.501, 4.854], [6.75, 6.751, 6.324], [6.75, 2.25, 6.324], [2.25, 6.751, 6.324], [2.25, 2.25, 6.324], [-0.033, 6.747, 7.982], [-0.02, 2.251, 8.124], [4.53, 6.744, 7.981], [4.518, 2.244, 8.126], [0.053, 4.578, 9.745], [0.052, 8.921, 9.737], [4.441, 8.914, 9.742], [4.445, 4.574, 9.743], [2.248, 5.104, 11.178], [2.243, 8.396, 11.179], [6.753, 8.511, 11.518], [6.743, 4.985, 11.517], [0.51, 2.254, 11.914], [3.974, 2.249, 11.914], [2.241, 6.751, 13.181], [2.241, 0.75, 13.278], [2.242, 3.751, 13.278], [8.079, 6.751, 13.29], [5.403, 6.75, 13.292], [5.322, 0.724, 13.384], [8.165, 0.727, 13.385], [8.165, 3.777, 13.386], [5.32, 3.777, 13.387], [0.704, 8.22, 13.978], [3.777, 8.22, 13.978], [0.704, 5.283, 13.98], [3.777, 5.282, 13.981], [6.742, 2.251, 14.073], [3.762, 2.25, 14.117], [0.72, 2.251, 14.118], [6.741, 8.228, 14.188], [6.741, 5.276, 14.19], [2.241, 8.241, 14.915], [2.241, 5.263, 14.916], [2.241, 2.251, 14.984], [8.249, 8.231, 15.023], [5.233, 8.23, 15.024], [8.248, 5.275, 15.025], [5.233, 5.274, 15.026], [5.253, 2.251, 15.032], [8.23, 2.252, 15.033], [0.754, 6.753, 15.659], [3.73, 6.752, 15.659], [3.735, 0.734, 15.676], [0.749, 0.735, 15.676], [3.735, 3.768, 15.676], [0.749, 3.769, 15.676], [6.742, 0.751, 15.736], [6.742, 3.753, 15.737], [6.743, 6.753, 15.763], [5.234, 8.251, 17.356], [5.234, 5.255, 17.356], [5.235, 2.253, 17.354], [2.241, 8.249, 17.321], [2.241, 5.257, 17.322], [2.241, 2.252, 17.333], [8.247, 8.251, 17.356], [8.248, 5.255, 17.356], [8.247, 2.253, 17.354], [6.741, 6.753, 18.037], [6.741, 3.754, 18.029], [6.741, 0.751, 18.028], [3.737, 6.753, 18.006], [3.738, 3.754, 18.007], [3.738, 0.751, 18.006], [0.745, 6.753, 18.006], [0.744, 3.754, 18.007], [0.744, 0.751, 18.006], [5.235, 6.753, 18.95], [5.237, 3.752, 18.948], [5.237, 0.752, 18.947], [2.241, 6.753, 18.936], [2.241, 3.755, 18.936], [2.241, 0.75, 18.935], [8.247, 6.753, 18.95], [8.246, 3.753, 18.948], [8.246, 0.752, 18.947], [6.742, 8.254, 19.813], [6.742, 5.252, 19.814], [6.742, 2.253, 19.813], [3.738, 8.253, 19.809], [3.738, 5.253, 19.81], [3.738, 2.253, 19.81], [0.745, 8.253, 19.81], [0.745, 5.253, 19.811], [0.745, 2.253, 19.81], [5.24, 6.752, 20.672], [5.24, 3.752, 20.672], [5.24, 0.753, 20.671], [2.241, 6.752, 20.666], [2.241, 3.752, 20.667], [2.241, 0.753, 20.665], [8.244, 6.751, 20.672], [8.244, 3.752, 20.673], [8.244, 0.753, 20.671], [6.743, 6.752, 21.526], [6.743, 3.752, 21.53], [6.743, 0.754, 21.526], [3.74, 6.752, 21.525], [3.74, 3.753, 21.528], [3.74, 0.754, 21.524], [0.744, 6.751, 21.526], [0.743, 3.753, 21.53], [0.743, 0.755, 21.525], [5.242, 5.251, 22.387], [5.242, 2.255, 22.387], [5.242, 8.254, 22.383], [2.241, 5.251, 22.387], [2.241, 2.256, 22.386], [2.241, 8.254, 22.382], [8.244, 5.251, 22.388], [8.244, 2.256, 22.388], [8.244, 8.254, 22.383], [6.743, 6.748, 23.25], [6.745, 3.753, 23.258], [6.743, 0.758, 23.25], [3.74, 6.748, 23.249], [3.738, 3.753, 23.257], [3.74, 0.758, 23.249], [0.742, 6.745, 23.252], [0.742, 3.753, 23.262], [0.742, 0.761, 23.252], [5.242, 6.75, 24.173], [5.242, 3.754, 24.183], [5.242, 0.759, 24.173], [2.241, 6.75, 24.178], [2.241, 3.754, 24.197], [2.241, 0.759, 24.178], [8.244, 6.75, 24.178], [8.245, 3.754, 24.198], [8.244, 0.759, 24.178], [6.748, 5.251, 24.857], [6.748, 2.257, 24.857], [6.747, 8.255, 24.831], [3.739, 5.251, 24.856], [3.739, 2.257, 24.856], [3.74, 8.255, 24.831], [0.743, 5.248, 24.872], [0.743, 2.26, 24.871], [0.744, 8.255, 24.83]]}, "structure_relaxed_in_r2scan": {"lattice_angstrom": [[9.0, 0.0, 0.0], [0.0, 9.002, 0.0], [3.005, -3.007, 42.167]], "species": ["V", "V", "V", "V", "V", "V", "V", "V", "V", "B", "B", "B", "B", "B", "B", "B", "B", "B", "B", "B", "B", "B", "B", "B", "B", "B", "B", "V", "V", "V", "V", "V", "V", "V", "V", "V", "Se", "Se", "Te", "Te", "Te", "Te", "Cd", "Cd", "Cd", "Cd", "Se", "Se", "Se", "Se", "Cd", "Cd", "Cd", "Cd", "Te", "Te", "Te", "Te", "Cd", "Cd", "Cd", "Cd", "Se", "Se", "Se", "Se", "Cd", "Cd", "Cd", "Cd", "Te", "Te", "Te", "Te", "Cd", "Cd", "Cd", "Cd", "Se", "Se", "Se", "Se", "Cd", "Cd", "Cd", "Cd", "Te", "Te", "Te", "Te", "Cd", "Cd", "Cd", "Cd", "Se", "Se", "Se", "Se", "Se", "Se", "V", "V", "V", "V", "V", "V", "V", "V", "V", "B", "B", "B", "B", "B", "B", "B", "B", "B", "B", "B", "B", "B", "B", "B", "B", "B", "B", "V", "V", "V", "V", "V", "V", "V", "V", "V", "V", "V", "V", "V", "V", "V", "V", "V", "V", "B", "B", "B", "B", "B", "B", "B", "B", "B", "B", "B", "B", "B", "B", "B", "B", "B", "B", "V", "V", "V", "V", "V", "V", "V", "V", "V", "B", "B", "B", "B", "B", "B", "B", "B", "B", "B", "B", "B", "B", "B", "B", "B", "B", "B", "V", "V", "V", "V", "V", "V", "V", "V", "V", "B", "B", "B", "B", "B", "B", "B", "B", "B", "B", "B", "B", "B", "B", "B", "B", "B", "B", "V", "V", "V", "V", "V", "V", "V", "V", "V"], "cartesian_positions_angstrom": [[2.238, 3.765, -15.68], [2.238, 0.754, -15.68], [2.238, 6.76, -15.683], [8.236, 3.785, -15.667], [8.236, 0.734, -15.666], [5.242, 3.785, -15.667], [5.242, 0.734, -15.667], [5.254, 6.76, -15.606], [8.224, 6.76, -15.606], [3.735, 2.259, -15.027], [0.741, 2.26, -15.026], [6.738, 2.259, -15.016], [0.723, 5.273, -14.961], [3.754, 8.246, -14.962], [0.723, 8.246, -14.962], [3.754, 5.273, -14.961], [6.738, 8.266, -14.876], [6.738, 5.254, -14.876], [8.225, 2.26, -14.103], [5.251, 2.26, -14.104], [2.238, 8.267, -14.1], [2.238, 5.253, -14.101], [2.238, 2.26, -14.061], [5.244, 8.285, -13.958], [8.233, 8.285, -13.958], [8.234, 5.235, -13.958], [5.244, 5.235, -13.958], [3.762, 0.794, -13.356], [0.714, 3.724, -13.356], [0.714, 0.794, -13.356], [3.762, 3.723, -13.357], [6.737, 0.875, -13.243], [6.739, 3.644, -13.245], [0.784, 6.76, -13.228], [3.693, 6.76, -13.228], [6.738, 6.76, -13.136], [2.239, 4.993, -11.833], [2.238, 8.529, -11.832], [8.584, 2.256, -11.309], [4.897, 2.257, -11.311], [5.027, 6.76, -10.916], [8.451, 6.758, -10.916], [4.524, 4.484, -9.295], [8.97, 4.484, -9.296], [4.524, 9.035, -9.293], [8.97, 9.032, -9.296], [6.747, 9.035, -7.766], [6.747, 4.468, -7.767], [2.247, 0.022, -7.846], [2.247, 4.48, -7.847], [6.75, 6.751, -6.324], [6.75, 2.25, -6.324], [2.25, 6.751, -6.324], [2.25, 2.25, -6.324], [0.0, 6.751, -4.631], [0.0, 2.25, -4.631], [4.5, 6.751, -4.631], [4.5, 2.25, -4.631], [0.0, 0.0, -2.94], [0.0, 4.501, -2.94], [4.5, 0.0, -2.94], [4.5, 4.501, -2.94], [6.75, 9.002, -1.47], [6.75, 4.501, -1.47], [2.25, 0.0, -1.47], [2.25, 4.501, -1.47], [6.75, 6.751, 0.0], [6.75, 2.25, 0.0], [2.25, 6.751, 0.0], [2.25, 2.25, 0.0], [0.0, 6.751, 1.693], [0.0, 2.25, 1.693], [4.5, 6.751, 1.693], [4.5, 2.25, 1.693], [0.0, 0.0, 3.384], [0.0, 4.501, 3.384], [4.5, 0.0, 3.384], [4.5, 4.501, 3.384], [6.75, 9.002, 4.854], [6.75, 4.501, 4.854], [2.25, 0.0, 4.854], [2.25, 4.501, 4.854], [6.75, 6.751, 6.324], [6.75, 2.25, 6.324], [2.25, 6.751, 6.324], [2.25, 2.25, 6.324], [-0.027, 6.75, 7.987], [-0.018, 2.25, 8.062], [4.527, 6.75, 7.99], [4.518, 2.249, 8.065], [0.02, 4.55, 9.76], [0.019, 8.951, 9.759], [4.469, 8.95, 9.762], [4.47, 4.55, 9.763], [2.244, 5.093, 11.18], [2.243, 8.412, 11.18], [6.752, 8.532, 11.515], [6.751, 4.974, 11.514], [0.487, 2.252, 11.881], [4.001, 2.253, 11.88], [2.245, 6.753, 13.17], [2.243, 0.779, 13.286], [2.243, 3.727, 13.286], [8.086, 6.754, 13.282], [5.395, 6.754, 13.291], [5.323, 0.734, 13.38], [8.165, 0.734, 13.379], [8.165, 3.771, 13.379], [5.324, 3.771, 13.38], [0.709, 8.233, 14.001], [3.777, 8.233, 14.002], [0.71, 5.274, 14.001], [3.777, 5.274, 14.002], [6.744, 2.252, 14.1], [3.756, 2.252, 14.14], [0.731, 2.252, 14.14], [6.743, 8.232, 14.171], [6.743, 5.275, 14.17], [2.243, 8.248, 14.925], [2.243, 5.259, 14.926], [2.243, 2.253, 15.032], [8.252, 8.238, 15.025], [5.234, 8.24, 15.026], [8.252, 5.268, 15.024], [5.235, 5.268, 15.026], [5.25, 2.252, 15.041], [8.237, 2.253, 15.042], [0.756, 6.753, 15.651], [3.729, 6.753, 15.652], [3.734, 0.736, 15.689], [0.752, 0.736, 15.688], [3.734, 3.769, 15.689], [0.752, 3.77, 15.688], [6.743, 0.755, 15.728], [6.743, 3.75, 15.728], [6.743, 6.753, 15.742], [5.236, 8.252, 17.361], [5.236, 5.256, 17.36], [5.238, 2.253, 17.366], [2.243, 8.251, 17.335], [2.242, 5.256, 17.336], [2.242, 2.253, 17.366], [8.25, 8.252, 17.36], [8.251, 5.255, 17.36], [8.249, 2.253, 17.367], [6.743, 6.753, 18.028], [6.743, 3.755, 18.023], [6.743, 0.751, 18.024], [3.742, 6.754, 18.0], [3.74, 3.757, 18.011], [3.74, 0.749, 18.011], [0.744, 6.754, 18.0], [0.745, 3.756, 18.01], [0.745, 0.749, 18.011], [5.238, 6.753, 18.948], [5.24, 3.755, 18.951], [5.24, 0.751, 18.95], [2.243, 6.754, 18.938], [2.243, 3.757, 18.944], [2.243, 0.749, 18.944], [8.248, 6.753, 18.949], [8.246, 3.755, 18.951], [8.246, 0.751, 18.951], [6.744, 8.252, 19.815], [6.744, 5.255, 19.818], [6.744, 2.253, 19.821], [3.739, 8.253, 19.812], [3.739, 5.254, 19.815], [3.74, 2.253, 19.817], [0.746, 8.253, 19.813], [0.746, 5.253, 19.812], [0.746, 2.254, 19.814], [5.242, 6.753, 20.676], [5.242, 3.753, 20.677], [5.242, 0.754, 20.677], [2.242, 6.752, 20.671], [2.242, 3.754, 20.675], [2.242, 0.753, 20.674], [8.245, 6.752, 20.677], [8.246, 3.753, 20.679], [8.245, 0.754, 20.678], [6.744, 6.753, 21.533], [6.744, 3.753, 21.535], [6.744, 0.754, 21.533], [3.741, 6.753, 21.53], [3.741, 3.753, 21.534], [3.742, 0.754, 21.531], [0.745, 6.752, 21.532], [0.744, 3.753, 21.537], [0.744, 0.754, 21.533], [5.243, 5.251, 22.391], [5.244, 2.255, 22.392], [5.243, 8.254, 22.388], [2.242, 5.252, 22.396], [2.242, 2.256, 22.398], [2.242, 8.252, 22.392], [8.244, 5.25, 22.397], [8.243, 2.256, 22.398], [8.244, 8.254, 22.392], [6.744, 6.748, 23.258], [6.747, 3.754, 23.264], [6.743, 0.757, 23.259], [3.742, 6.749, 23.258], [3.739, 3.753, 23.263], [3.742, 0.758, 23.258], [0.743, 6.748, 23.262], [0.743, 3.753, 23.271], [0.743, 0.758, 23.263], [5.243, 6.75, 24.186], [5.243, 3.754, 24.188], [5.243, 0.756, 24.186], [2.241, 6.75, 24.192], [2.241, 3.754, 24.21], [2.241, 0.756, 24.192], [8.245, 6.75, 24.192], [8.246, 3.754, 24.21], [8.245, 0.756, 24.192], [6.747, 5.249, 24.854], [6.746, 2.257, 24.854], [6.744, 8.254, 24.841], [3.74, 5.249, 24.854], [3.74, 2.257, 24.854], [3.742, 8.254, 24.84], [0.743, 5.25, 24.874], [0.742, 2.256, 24.875], [0.743, 8.254, 24.84]]}}], "notes_on_the_results": {"notes": ["in cell 1 the two interfaces together are rich in the semiconductor's anions, as the search could choose among a face's endings and add atoms; a real contact with fewer to draw on could have another barrier", "at electron barriers under 0.14 eV the Fermi level is inside r²SCAN's own conduction band, whose electrons may hold the barrier up", "the search could add or remove atoms at the chemical potentials given, as if from a reservoir, and the interface energy includes what that gained; had the two crystals been their only source, with pure elements left over or the alloy's proportions shifted, the same cells would give 3.53 J/m², or less if those elements reacted in turn", "along (001) this ordered alloy is a stack of pure planes, and the search tried only three of each face's four endings, so which parent compound's layer meets the contact, and a surplus of up to a plane, may come from that limit or from only a slight preference"]}, "run_times": ["structure search with the learned potential PET-MAD, 2 runs (147 to 226 atoms): 664 to 1,529 s each on 16 vCPUs (AMD EPYC, Intel Xeon).", "r²SCAN relaxation in our DFT code (226 atoms): 454 s on 16 vCPUs (Intel Xeon).", "r²SCAN single point in our DFT code (226 atoms): 838 s on 60 vCPUs (AMD EPYC)."]}